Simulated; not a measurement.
{"formula": "CrV2O6", "space_group": "C2/m", "property": "orbital make-up of the electronic states", "method": {"name": "r²SCAN+U (U = 1 eV on Cr and 1 eV on V), with Löwdin's projections of the states", "program": "our DFT code", "known_error": "In our tests on eleven compounds of Cr to Ni, VASP's U, which acts on other orbitals than our DFT code's, gave the d states 1 to 9 points more of the valence edge, in one made the lowest empty state another band's, and moved the d states' centre up by up to 0.4 eV and the anion's p down by up to 0.6 in the five where those were compared, while another choice of orbitals often changes a share by 10 to 60% of itself."}, "notes": ["Our DFT code projects the states on free atoms' orbitals, made orthogonal by Löwdin's method, and our own script averages over energy, so counts and shares are approximate.", "A shell's centre is the mean energy of the middle 80% of its filled states, over all its element's atoms, and its marks are the means around their 10% and 90% points. Its count includes its share of the bonds, so a formally empty shell has one too.", "What a shell has below the lowest energy that is counted, as in the 2s bands of N, O and F, is left out, so its count can be short.", "Energies are from the Fermi level, and states are counted down to −12 eV. A shell may have gaps between its marks, so its centre is a mean and needn't be a level. Weight in a distant band can pull a mark far out, and the centre too.", "The U lowers the filled states of the shell that it acts on and raises the empty ones, so these figures depend on its size.", "Densities of states are of both spins, and are converged to about 5%, except beside narrow peaks and in dips. Those at the Fermi level are averaged over about 0.1 eV, so beside a steep edge they take in its tail.", "The rest of the states lies in shells that aren't named, such as most elements' outer s, or in no orbital, as between the atoms. Most metals' empty p shells aren't projected on, so their neighbours' counts and shares take in part of that weight.", "The remaining notes are on the crystal's structure and ground state.", "r²SCAN+U can choose the wrong magnetic order, or give one to a crystal that really has none."], "caution": "The crystal's structure or ground state is in some doubt; see the notes after the results.", "values": {"filled_shells": {"Cr 3d": {"electrons_per_atom": 4.0, "centre_eV": -3.48, "lower_mark_eV": -6.2, "upper_mark_eV": -1.8}, "V 3d": {"electrons_per_atom": 2.9, "centre_eV": -5.12, "lower_mark_eV": -7.2, "upper_mark_eV": -1.2}, "O 2p": {"electrons_per_atom": 4.8, "centre_eV": -4.72, "lower_mark_eV": -6.9, "upper_mark_eV": -2.8}}, "states_at_the_fermi_level_per_eV_per_atom": 0.22, "mean_states_per_eV_per_atom_in_ranges_from_the_fermi_level": {"−1.5 to 0 eV": 0.074, "−0.3 to 0 eV": 0.2, "0 to 0.3 eV": 0.18, "0 to 1.5 eV": 0.5}, "shares_at_the_fermi_level_percent": {"V 3d": 65, "O 2p": 23, "Cr 3d": 9, "the rest": 4}, "states_at_the_fermi_level_per_eV_per_atom_of_its_element": {"Cr 3d": 0.18, "V 3d": 0.64, "O 2p": 0.075}}, "structure": {"cell": {"a": 9.352, "b": 3.469, "c": 6.488, "beta": 115.53}, "sites": [["Cr", "2a", 0, 0, 0], ["V", "4i", 0.1806, 0, 0.6386], ["O", "4i", 0.0258, 0, 0.7152], ["O", "4i", 0.2993, 0, 0.4241], ["O", "4i", 0.3565, 0, 0.8949]], "relaxed_in": "r²SCAN+U (U = 1 eV on Cr and 1 eV on V)", "starting_structure": "a calculated one from the Alexandria database"}, "ground_state": {"method": "r²SCAN+U", "program": "our DFT code", "energy_above_hull_meV_per_atom": 96, "magnetic_order": "ferromagnetic", "kind_of_order_is_decided_in_this_method": false}, "notes_on_the_results": {"notes": ["Within 1.5 eV of the Fermi level the density of states, per eV and atom and averaged over about 0.1 eV, is highest (1.09) at +1.45 eV. Unaveraged, it is under 0.002, as in a gap or a very light band, from about −1.57 to −1.02 eV.", "The remaining notes are on the crystal's structure and ground state.", "Another structure of this formula, one built by analogy with a form of CrTa₂O₆, in space group Pc, lies 65 meV per atom below the crystal.", "The magnetic order is undecided, since the lowest states are too close to rank with confidence.", "The electrons with a U may settle in several states, and this is the lowest that a search found in this cell.", "The crystal comes out as a metal with its U, which suits insulators: a U favours moments, and an order of charges or orbitals that would open a gap can be missed."]}, "run_times": {"this_property": ["Our DFT code, r²SCAN+U single point with density of states (9 atoms, 11×11×11 k-mesh, 20×20×20 k-mesh for the density of states, spin-polarised): 3.6 min on 16 vCPUs (Intel Xeon)."]}}